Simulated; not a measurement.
{"formula": "Sr3Au2In3", "space_group": "Cmcm", "property": "orbital make-up of the electronic states", "method": {"name": "r²SCAN, with Löwdin's projections of the states", "program": "our DFT code", "known_error": "In our tests on 61 crystals, our DFT code and VASP agreed within 0.05 eV on a centre and 1 point on a share nine times in ten, but another choice of orbitals often changes a share by 10 to 60% of itself, and typically moves a centre by 0.1 eV, or by 0.3 for an early metal's d and 0.7 for a metal's p."}, "notes": ["Our DFT code projects the states on free atoms' orbitals, made orthogonal by Löwdin's method, and our own script averages over energy, so counts and shares are approximate.", "A shell's centre is the mean energy of the middle 80% of its filled states, over all its element's atoms, and its marks are the means around their 10% and 90% points. Its count includes its share of the bonds, so a formally empty shell has one too.", "Energies are from the Fermi level, and states are counted down to −12 eV, or −17 for In 5s and In 5p. A shell may have gaps between its marks, so its centre is a mean and needn't be a level. Weight in a distant band can pull a mark far out, and the centre too.", "Densities of states are of both spins, and are converged to about 5%, except beside narrow peaks and in dips. Those at the Fermi level are averaged over about 0.1 eV, so beside a steep edge they take in its tail.", "The rest of the states lies in shells that aren't named, such as most elements' outer s, or in no orbital, as between the atoms. Most metals' empty p shells aren't projected on, so their neighbours' counts and shares take in part of that weight.", "The empty d shell of Sr is projected on for the shares, and not for the counts.", "The d shell of Sr is wide enough to take in part of the neighbours' states, so its weight at the Fermi level can be too high.", "These states are calculated without spin–orbit coupling, which would split Au 5d and In 5p."], "structure": {"cell": {"a": 4.868, "b": 11.341, "c": 16.677}, "sites": [["Sr", "4c", 0, 0.1366, 0.25], ["Sr", "8f", 0, 0.4215, 0.1086], ["Au", "8f", 0, 0.2894, 0.6058], ["In", "4c", 0, 0.8399, 0.25], ["In", "8f", 0, 0.133, 0.0367]], "relaxed_in": "r²SCAN", "starting_structure": "a calculated one from the Alexandria database"}, "values": {"filled_shells": {"Au 5d": {"electrons_per_atom": 9.7, "centre_eV": -4.7, "lower_mark_eV": -5.3, "upper_mark_eV": -4.0}, "In 5s": {"electrons_per_atom": 1.5, "centre_eV": -5.36, "lower_mark_eV": -7.4, "upper_mark_eV": -1.9}, "In 5p": {"electrons_per_atom": 2.7, "centre_eV": -1.87, "lower_mark_eV": -5.2, "upper_mark_eV": -0.3}}, "states_at_the_fermi_level_per_eV_per_atom": 0.67, "mean_states_per_eV_per_atom_in_ranges_from_the_fermi_level": {"−1.5 to 0 eV": 0.51, "−0.3 to 0 eV": 0.52, "0 to 0.3 eV": 0.7, "0 to 1.5 eV": 0.46}, "shares_at_the_fermi_level_percent": {"In 5p": 50, "Sr 4d": 34, "Au 5d": 4, "In 5s": 2, "the rest": 9}, "states_at_the_fermi_level_per_eV_per_atom_of_its_element": {"Sr 4d": 0.61, "Au 5d": 0.094, "In 5s": 0.044, "In 5p": 0.9}}, "ground_state": {"method": "r²SCAN", "program": "our DFT code", "energy_above_hull_meV_per_atom": 52, "magnetic_order": "none"}, "notes_on_the_results": {"notes": ["Within 1.5 eV of the Fermi level the density of states, per eV and atom and averaged over about 0.1 eV, is highest (0.76) at +0.05 eV. It stays above half of that from −1.13 to +0.68 eV. Within 1.5 eV of the Fermi level it is lowest (0.24) at +1.05 eV."]}, "run_times": {"this_property": ["Our DFT code, r²SCAN single point with density of states, 2 runs (16 atoms, 192 k-points, 900-point k-mesh for the density of states): 61 to 62 s each on 16 vCPUs (AMD EPYC).", "Of these, the runs added for the analysis of the shells (methods run: r²SCAN) used 16 vCPU-minutes.", "Of these, the runs added for the analysis of the Fermi level (methods run: r²SCAN) used 17 vCPU-minutes.", "A calculation may also rest on runs that weren't added for it."]}}